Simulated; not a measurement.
{"material": "Sr on BeTe(110)", "family": "semiconductors under one contact", "design": {"semiconductor": "BeTe", "face": "(110)", "contact": "Sr"}, "name": "Sr on BeTe(110)", "semiconductor": "BeTe", "semiconductor_face": "(110)", "contact": "Sr", "contact_structure": "fcc", "contact_space_group": "Fm-3m", "spin": "none, so any magnetic order is left out", "terminating_element": null, "segregated_element": null, "method": "Periodic cells of alternating semiconductor and contact, each with two interfaces and its own orientation of the contact, which takes the strain. The learned potential PET-MAD chose each cell's endings and arrangement. Our DFT code then relaxed all but the semiconductor's middle in r²SCAN (PAW, 480 eV). A barrier joins r²SCAN's Fermi level to the bulk's HSE06 band edges through the electrostatic potential in that middle, with spin–orbit coupling in the valence edge. It and the interface energy are means of the cell's two interfaces. The interface energy is against the bulk semiconductor and the strained contact, whose strain energy is the learned potential's, at the chemical potentials given, which are in the middle of any range that is left free, and against the pure element for any added atoms. That with no reservoir has each cell at the potentials that favour it least, of those that the two crystals allow. A relaxation has settled once its forces are under 0.12 eV/Å and the next step promises under 0.03 eV, or once they are under 0.35 eV/Å and two steps have gained under 0.03 eV.", "check_against_measurements": {"summary": "The calculated electron barriers were compared with 84 published values, for cleanly laid metals and a few silicides on 16 semiconductors, and their difference between two semiconductors under one contact was 0.42 eV off (root mean square), or 0.38 eV without two partly finished cases. Diamond, SiC, GaN and ZnO were then set aside, as their barriers had been 0.6 to 1.2 eV off in separate checks of changing the contact, and on the other eleven it was 0.30 eV off, against 0.58 eV for predicting none, with barriers that were 0.16 eV too low on average, and nearly 0.4 eV on ZnS, ZnTe and CdTe. The difference between two contacts on one III–V crystal was worse than predicting none, and so was that between two nitrides or other such compounds on Si or Ge. On Ge, counting a later comparison, six of the seven contacts that were calculated under 0.35 eV measure 0.49 to 0.60. The ordered alloys, InAs, GaSb, AlSb, AlP, BP, BAs, BeTe, CdSe, the polar faces of CdS, compound contacts on any of these but Si and Ge, hole barriers, interface energies and the effect of changing the face are unchecked.", "properties": {"electron barrier": {"bar": "missed, with an error in a change of 0.42 eV, against a bar of 0.40 and 1.50 for predicting no change, once two partly finished cases are counted", "least_change_taken_as_resolved": "0.45 eV"}}, "failed": {"a barrier's change between two contacts on one III–V crystal": "an error in a change of 0.22 eV, against a bar of 0.40 and 0.17 for predicting no change", "a barrier's change between two nitrides or other such compounds on Si or Ge": "an error in a change of 0.36 eV, against a bar of 0.40 and 0.26 for predicting no change"}}, "notes": ["every interface is clean and at 0 K; the search lets the outer 3 to 4 Å of each crystal mix, which for a reactive metal can take up most or all of the contact, as that may be only 11 Å thick", "the search is short and can miss the lowest arrangement, and the barriers have no image lowering or band bending", "the k-mesh is shifted to leave out the zone's centre, so states at a band's very edge aren't sampled; a negative barrier means that the Fermi level lies in the band, and its size is rough", "VASP supplied the band edges' small steps from the k-mesh to the true extrema, and the spin–orbit shift"], "caution": "Some of these results are doubtful; see the notes after them.", "electron_barrier_eV": 1.04, "hole_barrier_eV": 1.37, "hse06_band_gap_eV": 2.41, "interface_energy_J_per_m2": -2.32, "interface_energy_with_no_reservoir_J_per_m2": -2.09, "values_are": "means over the cells", "cells_without_a_result": 0, "barrier_standard_error_eV": 0.17, "barrier_standard_error_is": "from the difference between a cell's two interfaces", "chemical_potentials_against_the_elements_eV": {"Be": -0.47, "Te": -0.47, "Sr": 0.0}, "cells": [{"contact_face": "(100)", "contact_strains_percent": [3.7, -2.2], "area_angstrom2": 113.3, "formula": "Be59Sr31Te66", "electron_barrier_eV": 1.04, "hole_barrier_eV": 1.37, "interface_energy_J_per_m2": -2.32, "rough_electron_barriers_at_the_semiconductors_upper_and_lower_faces_from_the_field_in_its_middle_eV": [1.21, 0.87], "depth_of_the_deepest_atom_whose_bonding_differs_from_the_bulks_angstrom": 4.0, "k_mesh": [4, 2, 1], "largest_force_eV_per_angstrom": 0.081, "relaxation_settled": true, "thickest_mixed_layer_angstrom": 7.2, "contact_atoms": 31, "contact_atoms_over_3.6_angstrom_from_the_semiconductors": 2, "structure_from_the_learned_potential": {"lattice_angstrom": [[-8.005, 5.66, 0.0], [-4.002, -11.32, 0.0], [-4.214, 2.305, 39.471]], "species": ["Te", "Te", "Te", "Te", "Te", "Te", "Sr", "Te", "Te", "Sr", "Be", "Sr", "Be", "Sr", "Sr", "Be", "Sr", "Be", "Te", "Be", "Te", "Te", "Be", "Be", "Sr", "Be", "Be", "Be", "Be", "Be", "Be", "Be", "Te", "Te", "Te", "Te", "Te", "Te", "Te", "Te", "Te", "Te", "Be", "Be", "Be", "Be", "Be", "Te", "Te", "Te", "Te", "Te", "Be", "Be", "Be", "Be", "Be", "Te", "Te", "Te", "Te", "Te", "Be", "Be", "Be", "Be", "Be", "Te", "Te", "Te", "Te", "Te", "Be", "Be", "Be", "Be", "Be", "Te", "Te", "Te", "Te", "Te", "Be", "Be", "Be", "Be", "Be", "Te", "Te", "Te", "Te", "Te", "Be", "Be", "Be", "Be", "Be", "Te", "Te", "Te", "Te", "Te", "Be", "Be", "Be", "Be", "Be", "Te", "Te", "Te", "Be", "Be", "Te", "Be", "Te", "Be", "Be", "Be", "Be", "Be", "Be", "Te", "Te", "Be", "Te", "Sr", "Sr", "Sr", "Sr", "Te", "Te", "Te", "Sr", "Sr", "Te", "Te", "Sr", "Sr", "Sr", "Sr", "Sr", "Sr", "Te", "Te", "Sr", "Sr", "Sr", "Sr", "Sr", "Sr", "Sr", "Sr", "Sr", "Sr", "Sr", "Sr"], "cartesian_positions_angstrom": [[-2.091, -3.864, -17.665], [-3.42, -8.828, -16.73], [-3.642, 0.871, -17.362], [-5.56, -4.846, -15.256], [-10.092, -7.437, -14.56], [-7.271, -0.848, -14.645], [-4.778, 0.942, -13.598], [-2.55, -1.538, -13.55], [-5.996, -8.974, -13.092], [-10.886, -4.277, -13.278], [-2.741, -6.796, -12.347], [-4.299, -4.055, -12.318], [-4.467, -7.506, -11.873], [-7.862, 3.393, -11.641], [-8.046, -0.985, -11.212], [-10.598, -2.659, -11.004], [-7.415, -6.947, -10.967], [-9.094, -4.01, -10.332], [-6.678, -3.873, -10.204], [-3.343, -6.446, -10.306], [-5.548, 1.487, -10.335], [-2.023, -4.171, -10.078], [-10.961, -4.63, -10.108], [-4.503, -8.699, -9.968], [-2.318, 0.261, -10.249], [-10.357, -2.913, -8.916], [-9.455, -4.969, -8.372], [-5.838, -8.542, -8.196], [-6.04, 2.848, -8.026], [-1.901, -2.973, -8.015], [-5.92, 0.093, -8.308], [-6.118, -2.877, -7.989], [-8.039, 4.25, -8.153], [-3.972, -6.973, -8.006], [-7.902, -1.242, -8.005], [-4.048, -1.468, -8.005], [-8.075, -7.09, -7.909], [-6.004, -4.245, -6.004], [-6.004, 1.415, -6.004], [-2.001, -4.245, -6.004], [-6.004, -9.905, -6.004], [-10.006, -4.245, -6.004], [-4.002, 0.0, -6.004], [-8.005, -5.66, -6.004], [0.0, 0.0, -6.004], [-4.002, -5.66, -6.004], [-8.005, 0.0, -6.004], [-4.002, -1.415, -4.002], [-8.005, -7.075, -4.002], [-8.005, 4.245, -4.002], [-4.002, -7.075, -4.002], [-8.005, -1.415, -4.002], [-6.004, -8.49, -4.002], [-6.004, -2.83, -4.002], [-10.006, -2.83, -4.002], [-2.001, -2.83, -4.002], [-6.004, 2.83, -4.002], [-6.004, -9.905, -2.001], [-6.004, -4.245, -2.001], [-10.006, -4.245, -2.001], [-2.001, -4.245, -2.001], [-6.004, 1.415, -2.001], [-4.002, -5.66, -2.001], [-4.002, 0.0, -2.001], [-8.005, 0.0, -2.001], [-4.002, -11.32, -2.001], [-8.005, -5.66, -2.001], [-4.002, -7.075, 0.0], [-4.002, -1.415, 0.0], [-8.005, -1.415, 0.0], [-8.005, 4.245, 0.0], [-8.005, -7.075, 0.0], [-2.001, -2.83, 0.0], [-6.004, -8.49, 0.0], [-6.004, 2.83, 0.0], [-10.006, -2.83, 0.0], [-6.004, -2.83, 0.0], [-2.001, -4.245, 2.001], [-6.004, -9.905, 2.001], [-6.004, 1.415, 2.001], [-10.006, -4.245, 2.001], [-6.004, -4.245, 2.001], [-4.002, -11.32, 2.001], [-4.002, -5.66, 2.001], [-8.005, -5.66, 2.001], [-8.005, 0.0, 2.001], [-4.002, 0.0, 2.001], [-8.005, 4.245, 4.002], [-4.002, -7.075, 4.002], [-8.005, -7.075, 4.002], [-8.005, -1.415, 4.002], [-4.002, -1.415, 4.002], [-10.006, -2.83, 4.002], [-2.001, -2.83, 4.002], [-6.004, -2.83, 4.002], [-6.004, 2.83, 4.002], [-6.004, -8.49, 4.002], [-10.006, -4.245, 6.004], [-2.001, -4.245, 6.004], [-6.004, -4.245, 6.004], [-6.004, 1.415, 6.004], [-6.004, -9.905, 6.004], [-8.005, 0.0, 6.004], [-4.002, -11.32, 6.004], [-4.002, 0.0, 6.004], [-8.005, -5.66, 6.004], [-4.002, -5.66, 6.004], [-4.027, -1.428, 7.924], [-8.042, -1.361, 8.051], [-7.986, -7.042, 8.055], [-6.132, -2.804, 7.96], [-6.157, -8.737, 8.062], [-8.181, 4.418, 8.118], [-2.022, -2.876, 8.009], [-4.068, -7.138, 8.196], [-10.006, -2.839, 8.048], [-5.326, 2.298, 8.191], [-1.631, 0.445, 8.888], [-3.713, 0.813, 9.012], [-5.446, 1.22, 10.004], [-4.034, -5.487, 10.124], [-6.046, -4.086, 10.087], [-10.073, 1.643, 10.178], [-8.006, -5.683, 10.093], [-9.924, -4.187, 10.289], [-6.901, 3.957, 11.073], [-6.715, -8.629, 11.068], [-8.833, -1.128, 11.194], [-3.974, -1.548, 11.16], [-6.219, 0.75, 12.118], [-4.257, -6.598, 12.467], [-1.493, -0.06, 12.503], [-7.202, -5.09, 12.986], [-11.107, -3.833, 13.284], [-8.354, -2.192, 14.51], [-5.81, 4.544, 14.515], [-7.125, 1.207, 15.137], [-5.373, -2.784, 16.09], [-3.368, -6.574, 15.92], [-9.264, -4.421, 16.871], [-7.301, -7.936, 16.408], [-1.114, -0.536, 15.66], [-2.161, -3.586, 15.946], [-4.232, 0.275, 16.258], [-9.308, -2.204, 20.262], [-5.755, -4.748, 19.872], [-5.124, -9.64, 19.502], [-5.514, 4.427, 20.036], [-5.254, 0.133, 19.298], [-1.25, -3.36, 19.033], [-11.058, -5.318, 23.522], [-8.971, -9.563, 23.224], [-3.099, -1.828, 22.444], [-8.728, 0.287, 23.247], [-6.744, -3.702, 24.225], [-4.415, -7.008, 22.984]]}, "structure_relaxed_in_r2scan": {"lattice_angstrom": [[-8.005, 5.66, 0.0], [-4.002, -11.32, 0.0], [-4.468, 2.49, 39.707]], "species": ["Te", "Te", "Te", "Te", "Te", "Te", "Sr", "Te", "Te", "Sr", "Be", "Sr", "Be", "Sr", "Sr", "Be", "Sr", "Be", "Te", "Be", "Te", "Te", "Be", "Be", "Sr", "Be", "Be", "Be", "Be", "Be", "Be", "Be", "Te", "Te", "Te", "Te", "Te", "Te", "Te", "Te", "Te", "Te", "Be", "Be", "Be", "Be", "Be", "Te", "Te", "Te", "Te", "Te", "Be", "Be", "Be", "Be", "Be", "Te", "Te", "Te", "Te", "Te", "Be", "Be", "Be", "Be", "Be", "Te", "Te", "Te", "Te", "Te", "Be", "Be", "Be", "Be", "Be", "Te", "Te", "Te", "Te", "Te", "Be", "Be", "Be", "Be", "Be", "Te", "Te", "Te", "Te", "Te", "Be", "Be", "Be", "Be", "Be", "Te", "Te", "Te", "Te", "Te", "Be", "Be", "Be", "Be", "Be", "Te", "Te", "Te", "Be", "Be", "Te", "Be", "Te", "Be", "Be", "Be", "Be", "Be", "Be", "Te", "Te", "Be", "Te", "Sr", "Sr", "Sr", "Sr", "Te", "Te", "Te", "Sr", "Sr", "Te", "Te", "Sr", "Sr", "Sr", "Sr", "Sr", "Sr", "Te", "Te", "Sr", "Sr", "Sr", "Sr", "Sr", "Sr", "Sr", "Sr", "Sr", "Sr", "Sr", "Sr"], "cartesian_positions_angstrom": [[-1.95, -3.644, -17.63], [-3.395, -8.88, -16.709], [-3.54, 0.773, -17.561], [-5.52, -4.896, -15.391], [-10.034, -7.457, -14.764], [-7.212, -0.892, -14.839], [-4.796, 0.94, -13.681], [-2.53, -1.523, -13.638], [-6.077, -8.919, -13.266], [-10.915, -4.293, -13.439], [-2.897, -6.778, -12.355], [-4.215, -4.08, -12.4], [-4.456, -7.904, -11.788], [-7.726, 3.523, -11.708], [-8.213, -0.876, -11.375], [-10.627, -2.707, -10.983], [-7.009, -6.905, -10.891], [-9.064, -4.024, -10.359], [-6.644, -3.728, -10.292], [-3.608, -6.605, -10.413], [-5.517, 1.449, -10.389], [-1.95, -3.992, -10.173], [-10.987, -4.71, -10.428], [-4.444, -8.834, -9.849], [-2.243, 0.274, -10.384], [-10.564, -3.566, -8.685], [-9.6, -5.677, -9.126], [-5.713, -8.676, -8.149], [-6.016, 2.845, -7.93], [-1.871, -2.971, -8.056], [-5.891, -0.284, -8.794], [-6.13, -2.851, -8.004], [-7.98, 4.236, -8.061], [-3.914, -7.018, -8.036], [-7.921, -1.22, -8.048], [-3.987, -1.47, -7.968], [-8.042, -7.129, -7.906], [-6.004, -4.245, -6.004], [-6.004, 1.415, -6.004], [-2.001, -4.245, -6.004], [-6.004, -9.905, -6.004], [-10.006, -4.245, -6.004], [-4.002, 0.0, -6.004], [-8.005, -5.66, -6.004], [0.0, 0.0, -6.004], [-4.002, -5.66, -6.004], [-8.005, 0.0, -6.004], [-4.002, -1.415, -4.002], [-8.005, -7.075, -4.002], [-8.005, 4.245, -4.002], [-4.002, -7.075, -4.002], [-8.005, -1.415, -4.002], [-6.004, -8.49, -4.002], [-6.004, -2.83, -4.002], [-10.006, -2.83, -4.002], [-2.001, -2.83, -4.002], [-6.004, 2.83, -4.002], [-6.004, -9.905, -2.001], [-6.004, -4.245, -2.001], [-10.006, -4.245, -2.001], [-2.001, -4.245, -2.001], [-6.004, 1.415, -2.001], [-4.002, -5.66, -2.001], [-4.002, 0.0, -2.001], [-8.005, 0.0, -2.001], [-4.002, -11.32, -2.001], [-8.005, -5.66, -2.001], [-4.002, -7.075, 0.0], [-4.002, -1.415, 0.0], [-8.005, -1.415, 0.0], [-8.005, 4.245, 0.0], [-8.005, -7.075, 0.0], [-2.001, -2.83, 0.0], [-6.004, -8.49, 0.0], [-6.004, 2.83, 0.0], [-10.006, -2.83, 0.0], [-6.004, -2.83, 0.0], [-2.001, -4.245, 2.001], [-6.004, -9.905, 2.001], [-6.004, 1.415, 2.001], [-10.006, -4.245, 2.001], [-6.004, -4.245, 2.001], [-4.002, -11.32, 2.001], [-4.002, -5.66, 2.001], [-8.005, -5.66, 2.001], [-8.005, 0.0, 2.001], [-4.002, 0.0, 2.001], [-8.005, 4.245, 4.002], [-4.002, -7.075, 4.002], [-8.005, -7.075, 4.002], [-8.005, -1.415, 4.002], [-4.002, -1.415, 4.002], [-10.006, -2.83, 4.002], [-2.001, -2.83, 4.002], [-6.004, -2.83, 4.002], [-6.004, 2.83, 4.002], [-6.004, -8.49, 4.002], [-10.006, -4.245, 6.004], [-2.001, -4.245, 6.004], [-6.004, -4.245, 6.004], [-6.004, 1.415, 6.004], [-6.004, -9.905, 6.004], [-8.005, 0.0, 6.004], [-4.002, -11.32, 6.004], [-4.002, 0.0, 6.004], [-8.005, -5.66, 6.004], [-4.002, -5.66, 6.004], [-4.028, -1.481, 7.864], [-7.993, -1.35, 8.007], [-7.906, -7.092, 8.039], [-6.11, -2.818, 7.962], [-5.934, -8.788, 8.132], [-8.212, 4.475, 8.134], [-1.985, -2.842, 8.0], [-4.009, -7.11, 8.123], [-9.961, -2.808, 8.022], [-5.546, 2.462, 8.213], [-1.488, 0.483, 9.51], [-3.595, 0.688, 9.019], [-5.423, 1.228, 9.879], [-4.005, -5.486, 10.074], [-6.038, -4.134, 10.038], [-10.063, 1.668, 10.147], [-7.993, -5.755, 10.126], [-9.864, -4.159, 10.113], [-6.754, 3.937, 10.979], [-6.96, -8.621, 11.086], [-8.807, -1.068, 11.149], [-4.024, -1.561, 11.103], [-6.113, 0.762, 12.068], [-4.229, -6.675, 12.329], [-1.402, -0.011, 12.099], [-7.123, -5.149, 12.995], [-10.987, -3.857, 13.066], [-8.298, -2.191, 14.358], [-5.812, 4.579, 14.477], [-7.062, 1.3, 15.094], [-5.332, -2.725, 15.982], [-3.324, -6.501, 15.661], [-9.217, -4.328, 16.847], [-7.289, -7.845, 16.466], [-1.053, -0.462, 15.521], [-2.133, -3.507, 15.631], [-4.156, 0.349, 16.126], [-9.298, -2.272, 20.429], [-5.649, -5.08, 19.363], [-5.098, -9.773, 19.489], [-5.514, 4.39, 20.039], [-5.336, -0.104, 19.149], [-1.417, -3.369, 18.947], [-11.184, -5.212, 23.513], [-9.188, -9.539, 23.309], [-3.237, -1.788, 22.386], [-8.939, 0.44, 23.419], [-6.879, -3.502, 24.405], [-4.611, -6.927, 22.869]]}}], "notes_on_the_results": {"notes": ["in cell 1 the two interfaces together are rich in the semiconductor's anions, as the search could choose among a face's endings and add atoms; a real contact with fewer to draw on could have another barrier", "in its cell the two crystals have mixed, so the interface isn't abrupt: the barrier there is that of the mixed layer found, and not of the contact's own crystal and face, and the interface energy includes the heat of that reaction, as far as this thin cell and short search let it go", "the search could add or remove atoms at the chemical potentials given, as if from a reservoir, and the interface energy includes what that gained; had the two crystals been their only source, with pure elements left over, the same cells would give −2.09 J/m², or less if those elements reacted in turn", "in cell 1 the thin contact has sheared, changed its structure or lost its order, as most atoms in its middle have left its crystal's sites, and the interface energy includes what that gained"]}, "run_times": ["structure search with the learned potential PET-MAD (156 atoms): 590 s on 16 vCPUs (AMD EPYC).", "r²SCAN relaxation in our DFT code (156 atoms): 680 s on 16 vCPUs (AMD EPYC).", "r²SCAN single point in our DFT code (156 atoms): 1,109 s on 16 vCPUs (AMD EPYC)."]}